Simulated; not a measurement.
{"formula": "SmPdHg", "space_group": "P-62m", "property": "orbital make-up of the electronic states", "method": {"name": "r²SCAN, with Löwdin's projections of the states", "program": "our DFT code", "known_error": "In our tests on 61 crystals, our DFT code and VASP agreed within 0.05 eV on a centre and 1 point on a share nine times in ten, but another choice of orbitals often changes a share by 10 to 60% of itself, and typically moves a centre by 0.1 eV, or by 0.3 for an early metal's d and 0.7 for a metal's p."}, "notes": ["Our DFT code projects the states on free atoms' orbitals, made orthogonal by Löwdin's method, and our own script averages over energy, so counts and shares are approximate.", "A shell's centre is the mean energy of the middle 80% of its filled states, over all its element's atoms, and its marks are the means around their 10% and 90% points. Its count includes its share of the bonds, so a formally empty shell has one too.", "Energies are from the Fermi level, and states are counted down to −12 eV, or −17 for Sm 5d and Hg 5d. A shell may have gaps between its marks, so its centre is a mean and needn't be a level. Weight in a distant band can pull a mark far out, and the centre too.", "Densities of states are of both spins, and are converged to about 5%, except beside narrow peaks and in dips. Those at the Fermi level are averaged over about 0.1 eV, so beside a steep edge they take in its tail.", "The rest of the states lies in shells that aren't named, such as most elements' outer s, or in no orbital, as between the atoms. Most metals' empty p shells aren't projected on, so their neighbours' counts and shares take in part of that weight.", "The d shell of Sm is wide enough to take in part of the neighbours' states, so its weight in the filled states and at the Fermi level can be too high.", "These states are calculated without spin–orbit coupling, which would split Hg 5d.", "The remaining notes are on the crystal's structure and ground state.", "Sm is calculated as trivalent, with its 4f electrons held in the core, so their moment and levels are left out. Its PAW file is pslibrary's, regenerated with an added f projector that was set by agreement with VASP.", "The ground state's values with spin–orbit coupling are our DFT code's without it, plus the changes that VASP finds in r²SCAN, since our DFT code can't add it with our PAW files that hold 4f electrons in the core."], "structure": {"cell": {"a": 7.736, "c": 3.842}, "sites": [["Sm", "3f", 0.3972, 0, 0], ["Pd", "1a", 0, 0, 0], ["Pd", "2d", "1/3", "2/3", 0.5], ["Hg", "3g", 0.7325, 0, 0.5]], "relaxed_in": "r²SCAN", "starting_structure": "a measured one from the Crystallography Open Database"}, "values": {"filled_shells": {"Sm 5d": {"electrons_per_atom": 2.3, "centre_eV": -2.35, "lower_mark_eV": -6.3, "upper_mark_eV": -0.2}, "Pd 4d": {"electrons_per_atom": 9.4, "centre_eV": -3.15, "lower_mark_eV": -4.2, "upper_mark_eV": -2.3}, "Hg 5d": {"electrons_per_atom": 9.9, "centre_eV": -7.75, "lower_mark_eV": -8.0, "upper_mark_eV": -7.2}}, "states_at_the_fermi_level_per_eV_per_atom": 0.69, "mean_states_per_eV_per_atom_in_ranges_from_the_fermi_level": {"−1.5 to 0 eV": 0.42, "−0.3 to 0 eV": 0.64, "0 to 0.3 eV": 0.69, "0 to 1.5 eV": 0.62}, "shares_at_the_fermi_level_percent": {"Sm 5d": 56, "Pd 4d": 7, "Hg 5d": 1, "the rest": 36}, "states_at_the_fermi_level_per_eV_per_atom_of_its_element": {"Sm 5d": 1.17, "Pd 4d": 0.15, "Hg 5d": 0.021}}, "ground_state": {"method": "r²SCAN", "program": "our DFT code", "energy_above_hull_meV_per_atom": 0, "magnetic_order_without_4f_moments": "none"}, "notes_on_the_results": {"notes": ["Within 1.5 eV of the Fermi level the density of states, per eV and atom and averaged over about 0.1 eV, is highest (0.74) at +0.40 eV. Within 1.5 eV of the Fermi level it is lowest (0.24) at −0.95 eV."]}, "run_times": {"this_property": ["Our DFT code, r²SCAN single point with density of states (9 atoms, 324 k-points, 1,700-point k-mesh for the density of states): 30 s on 16 vCPUs (AMD EPYC)."]}}